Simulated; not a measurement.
{"series": "Core levels after adsorption of BCl3 on Ru(0001)", "what_changes": "how the surface is ended", "about": "These values are gathered from the members' own records, and the series may have further members that aren't given here. A pair of members is compared in the methods that have both. The methods disagree on it if two put it in opposite orders, each by more than any stated margin, and it's otherwise too close to tell if one is within that margin. Signs are counted likewise. A percentage is null where the mean size is within the margin. Agreement between methods doesn't show that they're right.", "quantities": [{"quantity": "B 1s binding energy from the Fermi level, in eV", "methods_and_checks": ["Plane-wave PAW DFT in VASP 6.6.1, as the difference of total energies with and without a core hole, corrected on a surface for the hole's periodic images. Each functional takes the same structure, which r²SCAN+rVV10 in our DFT code relaxed, mostly from a learned potential's proposal. Each element's binding energies are tied to one measured line, so the functionals' agreement on their size shows little, and it's their changes between members that test them. The runs have a frozen core, and on our test molecules r²SCAN's 2p shifts of Al, Si, P and S were on average 6 to 7% larger than all-electron PySCF's, by up to 0.6 eV, and some metals' were off by as large a share or more. A small shift whose initial- and final-state parts nearly cancel can be off by a larger one. A member with unlike atoms of an element gives the sort that its note names. Unless the quantity names an element, that atom can be of another element from one member to the next, as the one that binds comes first. Outside metals each face has its own zero, its vacuum level, so a change of binding energy between faces includes that of their potentials, and spectra wouldn't show it as it stands. Members can differ in their site and coverage, and their own records have the known errors."], "members": [{"member": "bare Ru(0001)", "note": "1s of B in BCl3, bonded to 3 Cl, and to 3 Ru of the surface; its sort is unchecked against measurements", "r²SCAN": 191.76, "RPBE": 192.0, "PBEsol": 191.94}, {"member": "Ru(0001), with a quarter layer of O in hcp hollows (2×2)", "note": "1s of B in BCl3, bonded to 3 Cl, and to Ru of the surface; its sort is unchecked against measurements", "r²SCAN": 190.91, "RPBE": 191.22, "PBEsol": 191.17}], "agreement": {"margin": 0.1, "all methods": {"on_each_member's_sign": {"agree": 2, "disagree": 0}, "on_each_pair's_order": {"agree": 1, "disagree": 0}}, "RPBE against r²SCAN": {"on_each_member's_sign": {"agree": 2, "disagree": 0}, "on_each_pair's_order": {"agree": 1, "disagree": 0}, "mean_difference": 0.275, "mean_absolute_difference_as_percent_of_the_mean_size": 0.1, "mean_absolute_difference_in_changes_between_members_as_percent_of_their_mean_size": 8.2}, "PBEsol against r²SCAN": {"on_each_member's_sign": {"agree": 2, "disagree": 0}, "on_each_pair's_order": {"agree": 1, "disagree": 0}, "mean_difference": 0.22, "mean_absolute_difference_as_percent_of_the_mean_size": 0.1, "mean_absolute_difference_in_changes_between_members_as_percent_of_their_mean_size": 9.4}}}, {"quantity": "shift from free BCl3's B bonded to 3 Cl, in eV", "methods_and_checks": ["Plane-wave PAW DFT in VASP 6.6.1, as the difference of total energies with and without a core hole, corrected on a surface for the hole's periodic images. Each functional takes the same structure, which r²SCAN+rVV10 in our DFT code relaxed, mostly from a learned potential's proposal. Each element's binding energies are tied to one measured line, so the functionals' agreement on their size shows little, and it's their changes between members that test them. The runs have a frozen core, and on our test molecules r²SCAN's 2p shifts of Al, Si, P and S were on average 6 to 7% larger than all-electron PySCF's, by up to 0.6 eV, and some metals' were off by as large a share or more. A small shift whose initial- and final-state parts nearly cancel can be off by a larger one. A member with unlike atoms of an element gives the sort that its note names. Unless the quantity names an element, that atom can be of another element from one member to the next, as the one that binds comes first. Outside metals each face has its own zero, its vacuum level, so a change of binding energy between faces includes that of their potentials, and spectra wouldn't show it as it stands. Members can differ in their site and coverage, and their own records have the known errors."], "members": [{"member": "bare Ru(0001)", "note": "1s of B in BCl3, bonded to 3 Cl, and to 3 Ru of the surface; counted from free BCl3's B bonded to 3 Cl; its sort is unchecked against measurements", "r²SCAN": -3.17, "RPBE": -3.12, "PBEsol": -2.86}, {"member": "Ru(0001), with a quarter layer of O in hcp hollows (2×2)", "note": "1s of B in BCl3, bonded to 3 Cl, and to Ru of the surface; counted from free BCl3's B bonded to 3 Cl; its sort is unchecked against measurements", "r²SCAN": -3.86, "RPBE": -3.74, "PBEsol": -3.5}], "agreement": {"margin": 0.1, "all methods": {"on_each_member's_sign": {"agree": 2, "disagree": 0}, "on_each_pair's_order": {"agree": 1, "disagree": 0}}, "RPBE against r²SCAN": {"on_each_member's_sign": {"agree": 2, "disagree": 0}, "on_each_pair's_order": {"agree": 1, "disagree": 0}, "mean_difference": 0.085, "mean_absolute_difference_as_percent_of_the_mean_size": 2.4, "mean_absolute_difference_in_changes_between_members_as_percent_of_their_mean_size": 10.1}, "PBEsol against r²SCAN": {"on_each_member's_sign": {"agree": 2, "disagree": 0}, "on_each_pair's_order": {"agree": 1, "disagree": 0}, "mean_difference": 0.335, "mean_absolute_difference_as_percent_of_the_mean_size": 9.5, "mean_absolute_difference_in_changes_between_members_as_percent_of_their_mean_size": 7.2}}}, {"quantity": "Cl 2p3/2 binding energy from the Fermi level, in eV", "methods_and_checks": ["Plane-wave PAW DFT in VASP 6.6.1, as the difference of total energies with and without a core hole, corrected on a surface for the hole's periodic images. Each functional takes the same structure, which r²SCAN+rVV10 in our DFT code relaxed, mostly from a learned potential's proposal. Each element's binding energies are tied to one measured line, so the functionals' agreement on their size shows little, and it's their changes between members that test them. The runs have a frozen core, and on our test molecules r²SCAN's 2p shifts of Al, Si, P and S were on average 6 to 7% larger than all-electron PySCF's, by up to 0.6 eV, and some metals' were off by as large a share or more. A small shift whose initial- and final-state parts nearly cancel can be off by a larger one. A member with unlike atoms of an element gives the sort that its note names. Unless the quantity names an element, that atom can be of another element from one member to the next, as the one that binds comes first. Outside metals each face has its own zero, its vacuum level, so a change of binding energy between faces includes that of their potentials, and spectra wouldn't show it as it stands. Members can differ in their site and coverage, and their own records have the known errors."], "members": [{"member": "bare Ru(0001)", "note": "2p3/2 of Cl in BCl3, bonded to B, and to Ru of the surface; its sort is unchecked against measurements", "r²SCAN": 199.29, "RPBE": 199.3, "PBEsol": 199.3}, {"member": "Ru(0001), with a quarter layer of O in hcp hollows (2×2)", "note": "2p3/2 of Cl in BCl3, bonded to B, and to 2 Ru of the surface; its sort is unchecked against measurements", "r²SCAN": 199.04, "RPBE": 199.1, "PBEsol": 199.14}], "agreement": {"margin": 0.1, "all methods": {"on_each_member's_sign": {"agree": 2, "disagree": 0}, "on_each_pair's_order": {"agree": 1, "disagree": 0}}, "RPBE against r²SCAN": {"on_each_member's_sign": {"agree": 2, "disagree": 0}, "on_each_pair's_order": {"agree": 1, "disagree": 0}, "mean_difference": 0.035, "mean_absolute_difference_as_percent_of_the_mean_size": 0.0, "mean_absolute_difference_in_changes_between_members_as_percent_of_their_mean_size": 20.0}, "PBEsol against r²SCAN": {"on_each_member's_sign": {"agree": 2, "disagree": 0}, "on_each_pair's_order": {"agree": 1, "disagree": 0}, "mean_difference": 0.055, "mean_absolute_difference_as_percent_of_the_mean_size": 0.0, "mean_absolute_difference_in_changes_between_members_as_percent_of_their_mean_size": 36.0}}}, {"quantity": "shift from free BCl3's Cl bonded to B, in eV", "methods_and_checks": ["Plane-wave PAW DFT in VASP 6.6.1, as the difference of total energies with and without a core hole, corrected on a surface for the hole's periodic images. Each functional takes the same structure, which r²SCAN+rVV10 in our DFT code relaxed, mostly from a learned potential's proposal. Each element's binding energies are tied to one measured line, so the functionals' agreement on their size shows little, and it's their changes between members that test them. The runs have a frozen core, and on our test molecules r²SCAN's 2p shifts of Al, Si, P and S were on average 6 to 7% larger than all-electron PySCF's, by up to 0.6 eV, and some metals' were off by as large a share or more. A small shift whose initial- and final-state parts nearly cancel can be off by a larger one. A member with unlike atoms of an element gives the sort that its note names. Unless the quantity names an element, that atom can be of another element from one member to the next, as the one that binds comes first. Outside metals each face has its own zero, its vacuum level, so a change of binding energy between faces includes that of their potentials, and spectra wouldn't show it as it stands. Members can differ in their site and coverage, and their own records have the known errors."], "members": [{"member": "bare Ru(0001)", "note": "2p3/2 of Cl in BCl3, bonded to B, and to Ru of the surface; counted from free BCl3's Cl bonded to B; its sort is unchecked against measurements", "r²SCAN": -2.54, "RPBE": -2.62, "PBEsol": -2.39}, {"member": "Ru(0001), with a quarter layer of O in hcp hollows (2×2)", "note": "2p3/2 of Cl in BCl3, bonded to B, and to 2 Ru of the surface; counted from free BCl3's Cl bonded to B; its sort is unchecked against measurements", "r²SCAN": -2.62, "RPBE": -2.66, "PBEsol": -2.43}], "agreement": {"margin": 0.1, "all methods": {"on_each_member's_sign": {"agree": 2, "disagree": 0}, "on_each_pair's_order": {"agree": 0, "disagree": 0, "too_close_to_tell": 1}}, "RPBE against r²SCAN": {"on_each_member's_sign": {"agree": 2, "disagree": 0}, "on_each_pair's_order": {"agree": 0, "disagree": 0, "too_close_to_tell": 1}, "mean_difference": -0.06, "mean_absolute_difference_as_percent_of_the_mean_size": 2.3, "mean_absolute_difference_in_changes_between_members_as_percent_of_their_mean_size": null}, "PBEsol against r²SCAN": {"on_each_member's_sign": {"agree": 2, "disagree": 0}, "on_each_pair's_order": {"agree": 0, "disagree": 0, "too_close_to_tell": 1}, "mean_difference": 0.17, "mean_absolute_difference_as_percent_of_the_mean_size": 6.6, "mean_absolute_difference_in_changes_between_members_as_percent_of_their_mean_size": null}}}, {"quantity": "shift from the substrate's own line, of a surface atom that the species has changed, in eV", "methods_and_checks": ["Plane-wave PAW DFT in VASP 6.6.1, as the difference of total energies with and without a core hole, corrected on a surface for the hole's periodic images. Each functional takes the same structure, which r²SCAN+rVV10 in our DFT code relaxed, mostly from a learned potential's proposal. Each element's binding energies are tied to one measured line, so the functionals' agreement on their size shows little, and it's their changes between members that test them. The runs have a frozen core, and on our test molecules r²SCAN's 2p shifts of Al, Si, P and S were on average 6 to 7% larger than all-electron PySCF's, by up to 0.6 eV, and some metals' were off by as large a share or more. A small shift whose initial- and final-state parts nearly cancel can be off by a larger one. A member with unlike atoms of an element gives the sort that its note names. Unless the quantity names an element, that atom can be of another element from one member to the next, as the one that binds comes first. Outside metals each face has its own zero, its vacuum level, so a change of binding energy between faces includes that of their potentials, and spectra wouldn't show it as it stands. Members can differ in their site and coverage, and their own records have the known errors."], "members": [{"member": "bare Ru(0001)", "note": "3d5/2 of surface Ru bonded to 9 Ru, and to B and Cl of the species; its sort is unchecked against measurements", "r²SCAN": -0.25, "RPBE": -0.23, "PBEsol": -0.21}, {"member": "Ru(0001), with a quarter layer of O in hcp hollows (2×2)", "note": "3d5/2 of surface Ru bonded to O and 9 Ru, and to B of the species; its sort is unchecked against measurements", "r²SCAN": -0.07, "RPBE": -0.07, "PBEsol": -0.08}], "agreement": {"margin": 0.1, "all methods": {"on_each_member's_sign": {"agree": 1, "disagree": 0, "too_close_to_tell": 1}, "on_each_pair's_order": {"agree": 1, "disagree": 0}}, "RPBE against r²SCAN": {"on_each_member's_sign": {"agree": 1, "disagree": 0, "too_close_to_tell": 1}, "on_each_pair's_order": {"agree": 1, "disagree": 0}, "mean_difference": 0.01, "mean_absolute_difference_as_percent_of_the_mean_size": 6.2, "mean_absolute_difference_in_changes_between_members_as_percent_of_their_mean_size": 11.1}, "PBEsol against r²SCAN": {"on_each_member's_sign": {"agree": 1, "disagree": 0, "too_close_to_tell": 1}, "on_each_pair's_order": {"agree": 1, "disagree": 0}, "mean_difference": 0.015, "mean_absolute_difference_as_percent_of_the_mean_size": 15.6, "mean_absolute_difference_in_changes_between_members_as_percent_of_their_mean_size": 27.8}}}]}